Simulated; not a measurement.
{"formula": "NaMn(CN)3", "space_group": "R-3", "property": "refractive index and optical absorption", "method": {"name": "r²SCAN by independent particles, moved to HSE06's gap, without excitons, local fields, phonons or spin–orbit coupling", "program": "dft", "known_error": "We have no test on magnets, and in our tests on 54 other crystals with direct gaps over 1.2 eV, it missed the refractive index measured below the gap by 3% on average."}, "notes": ["HSE06 can hold up moments and open a false gap in a compound that is really a metal, as many with one d electron or a mixed valence are.", "The onsets share the error of HSE06's gap. In our tests on 44 magnetic insulators of 3d metals, HSE06 missed the measured gap, mostly an edge of absorption, by 0.7 eV on average, and was usually too wide.", "The remaining notes are on the crystal's structure and ground state.", "r²SCAN can choose the wrong magnetic order, or give one to a crystal that really has none."], "caution": "Some of these results are doubtful; see the notes after them.", "values": {"refractive_index_at_long_wavelengths": 1.93, "electronic_permittivity": 3.73, "refractive_index_at_589_nm": 2.28, "refractive_index_at_589_nm_by_polarisation": {"across c": 2.2, "along c": 2.44}, "birefringence_at_long_wavelengths": 0.244, "birefringence_at_589_nm": 0.645, "abbe_number": null, "onset_of_direct_absorption_at_1_per_μm_eV": 2.15, "onset_above_band_gap_eV": 0.07, "onset_of_direct_absorption_at_10_per_μm_eV": 2.47, "direct_absorption_at_589_nm_per_μm": 0, "efficiency_of_an_ideal_solar_cell_0.5_μm_thick_by_direct_absorption_percent": 17.6}, "structure": {"cell": {"a": 6.435, "c": 19.469}, "sites": [["Na", "6c", 0, 0, 0.1861], ["Mn", "3a", 0, 0, 0], ["Mn", "3b", 0, 0, 0.5], ["C", "18f", 0.0284, 0.2488, 0.0608], ["N", "18f", 0.0051, 0.2863, 0.437]], "relaxed_in": "r²SCAN", "starting_structure": "a measured one from the Crystallography Open Database"}, "ground_state": {"method": "r²SCAN", "program": "dft", "energy_above_hull_meV_per_atom": 196, "magnetic_order": "antiferromagnetic", "kind_of_order_is_decided_in_this_method": false}, "notes_on_the_results": {"notes": ["Every transition is moved up by 1.55 eV, which makes the least direct gap 2.15 eV, as in HSE06. The band gap in HSE06 is 2.08 eV, and without phonons nothing is absorbed between the two.", "The transition across r²SCAN's least direct gap is forbidden or nearly so: its Kane energy 2|p|²/m is under 0.01 eV. No transition at that point up to 3.0 eV higher has a mean Kane energy of 1 eV.", "Some polarisation reaches 1 per μm at 2.15 eV, and at 2.32 eV all of them do, a spread of 0.16 eV.", "Up to 9 eV, the mean ε₂, smoothed by 0.1 eV, has 6 peaks, of which the lowest in energy and the most prominent are 2.6 at 2.8 eV, 1.4 at 4.7 eV, 4.2 at 6.7 eV and 2.5 at 7.6 eV.", "The mean index doesn't rise from 656 nm to 486, where it is 2.11 and 2.07, so it has no Abbe number.", "Sunlight (AM1.5G) offers 12.9 mA/cm² above the band gap of 2.08 eV, of which a film 500 nm thick on a mirror, with no reflection at its front, absorbs 10.8 by direct transitions. With only the radiative loss of a perfect absorber with that gap, a film's efficiency would be 17.6%. That is as uncertain as the absorption near the edge.", "The shift exceeds the gap that it corrects, so the strength of the absorption near the edge is uncertain. Where that absorption is strong, the index is uncertain too, even at long wavelengths. In a magnet one shift for all transitions is crude, and those within an ion's own shell, which colour many such crystals, are missing. Its magnetic order, with its orbitals, has less symmetry than the given structure, and so adds to any difference between polarisations. Domains, or warmth, would average that part out.", "The order of its spins splits polarisations that the given structure makes alike, so the spread of the onsets is unsure, and the birefringence may owe something to that order.", "The remaining notes are on the crystal's structure and ground state.", "The magnetic order is undecided, since the lowest states are too close to rank with confidence.", "In its magnetic order, a distortion strains the crystal by up to 0.9% and shifts atoms by up to 0.04 Å, which is averaged out in the structure that is given.", "Without a U, the gap in r²SCAN of a compound with moments on an open d shell can be several times too narrow."]}, "run_times": {"this_property": ["HSE06 single point with band energies (32 atoms, 18 k-points, bands at 7 k-points, spin-polarised): 1.7 min on 16 vCPUs (AMD EPYC).", "r²SCAN single point with independent-particle optics, 2 runs (32 atoms, 128 k-points, spin-polarised): 1.7 min (1 k-point for the optics, 62 empty bands) and 54 min (118 empty bands, k·p interpolation between the k-points) on 16 vCPUs (AMD EPYC).", "Together these used 15 vCPU-hours."]}}